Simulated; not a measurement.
{"conductor": "Cu (fcc)", "boundary": "Σ19 (331)[1-10] symmetric tilt boundary", "disorientation_deg": 26.5, "guest": "Al", "series": ["The resistance that guests add to the Σ19 (331)[1-10] symmetric tilt boundary of Cu (fcc)", "The resistance that Al adds to conductors' grain boundaries"], "method": "Landauer transmission at zero bias between two semi-infinite perfect crystals, from plane-wave PAW DFT in our DFT code, in r²SCAN, PBEsol and LAK (the meta-GGA of Lebeda, Aschebrock and Kümmel), all on one structure. The junction's potential comes from a slab of 130 atoms, with about 15 Å or more of each crystal, k-points that span 38 Å or more, a Gaussian smearing of 0.1 eV and no search for lower electronic states. Each crystal's potential comes from a bulk run of its own. The plane waves fade out smoothly around 450 eV in r²SCAN, 360 eV in PBEsol and 570 eV in LAK. The conductance per area, G, is averaged over the electrons' energies at 300 K, with the atoms at rest, and is summed over 1,043 inequivalent k-points in r²SCAN, which the program refined. With G₁ and G₂ the perfect crystals' ballistic conductances, the specific resistance is 1/G − (1/G₁ + 1/G₂)/2, a formula that takes the arriving electrons' directions to be randomised. 1 fΩ m² is 10⁻¹⁵ Ω m². Those sizes and methods are of the cell with 3.59 guests per nm². The clean boundary has the same cutoffs, in its own repeat.", "structure_found_by": "The clean boundary is flat, ordered and at 0 K. 4,883 trials on interatomic potentials, ranked by the learned potential PET-MAD, proposed its forms. r²SCAN relaxed the best in a periodic bicrystal, whose boundaries are about 12 Å apart, and this is the lowest that ended soundly, or the simplest that ties with it. It was then set between two perfect crystals at r²SCAN's lattice, which were held at the offset of that bicrystal's grains, and r²SCAN relaxed the 24 Å between them again, in a slab with about 7 Å or more of each. At 0.9 guests per nm², a learned potential proposed the guest's sites, r²SCAN relaxed 7 of them, and the lowest sound one was taken. Each denser cell starts from that site in a smaller repeat, with no new search, so it needn't be the lowest form at its coverage, and whether it would form wasn't calculated. Every cell was relaxed as a bicrystal with guests at one of its two boundaries, whose grains could part and slide, and then between perfect crystals as the clean one was. The guests are an ordered array, and not a random one. The dilute guest had no moment over 0.1 μB, so no cell has spin.", "tests": "On 15 ordered grain boundaries in 11 conductors, 25 Å of each crystal in the slab changed the resistance by at most 0.5%. Relaxing a region about 10 Å thicker around each of those boundaries changed its resistance by at most 2%. As a second code, SIESTA with TBtrans repeated 200 of our smaller ordered boundaries in PBEsol, on the same structures and by the same formula. Of those, 95 had a guest, and 183 were drawn at random. It gave no result on 2 more. Our DFT code's whole resistance differed from SIESTA's by a median 1.3%, and by at most 20%. In seven null tests, in which the guest was the host's own atom in a shaken supercell, the resistance came within 1.5% of the clean boundary's, and our margin for a real change is twice that. Without the refined run, what the guests add in the main method moved by a median 0.2% of the clean boundary's resistance, and by at most 3%, in 51 cells of 19 cases. A null test at copper's coherent twin was then 3.6% off, so without that run the margin is 7% at a boundary that reflects under a tenth.", "lab_check": "We found no usable measurement of what a known amount of an impurity adds to a boundary's resistance. On elemental metals' clean boundaries this method missed its lab check, as in earlier studies, since real polycrystals resisted up to several times as much.", "the_dilute_site": {"about": "In r²SCAN, PBEsol and RPBE, on r²SCAN's structures, scaled to each method's lattice, at a fixed length and at 0 K. A negative energy favours the boundary over the guest's lowest site in the bulk. In 20 tests, twice the area moved such an energy by about 0.04 eV on average (3 to 6% of the mean size), and by 0.2 eV at most. The lab check above isn't of these energies.", "sort": "in place of Cu", "distance_from_the_boundary's_plane_A": 2.29, "segregation_energy_eV": {"r²SCAN": -0.12, "PBEsol": -0.14, "RPBE": -0.06}}, "by_coverage": [{"guests_per_nm2": 0.9, "guests'_spacing_along_their_rows_and_between_those_A": [10.1, 11.0], "doubts": ["Some of these results are doubtful; see the notes after them."], "results": {"r²SCAN": {"specific_resistance_fOhm_m2": 0.266, "conductance_per_fOhm_m2": 0.8842, "perfect_crystal's_ballistic_conductance_per_fOhm_m2": 1.16, "percent_of_channels_reflected": 23.5, "program's_estimate_of_the_k_sum's_error_in_the_conductance_percent": 0.6}, "PBEsol": {"specific_resistance_fOhm_m2": 0.261, "conductance_per_fOhm_m2": 0.8885, "perfect_crystal's_ballistic_conductance_per_fOhm_m2": 1.16, "percent_of_channels_reflected": 23.2, "program's_estimate_of_the_k_sum's_error_in_the_conductance_percent": 0.6}, "LAK": {"specific_resistance_fOhm_m2": 0.278, "conductance_per_fOhm_m2": 0.8735, "perfect_crystal's_ballistic_conductance_per_fOhm_m2": 1.15, "percent_of_channels_reflected": 24.3, "program's_estimate_of_the_k_sum's_error_in_the_conductance_percent": 0.6}}, "clean_boundary's_specific_resistance_fOhm_m2": {"r²SCAN": 0.255, "PBEsol": 0.252, "LAK": 0.264}, "added_resistance_fOhm_m2": {"r²SCAN": 0.012, "PBEsol": 0.009, "LAK": 0.014}, "added_as_percent_of_the_clean": {"r²SCAN": 5, "PBEsol": 4, "LAK": 5}, "agreement": "All 3 methods with a value have it raise the resistance, by 4% to 5%.", "in_r²SCAN": {"guest's_neighbours_within_1.25_times_its_shortest_bonds_A": {"Cu": [2.54, 2.54, 2.57, 2.57, 2.57, 2.57, 2.62, 2.62, 2.63, 2.63, 2.73, 2.74, 2.75]}, "widening_over_the_clean_boundary_A": 0.02, "grains'_slide_from_the_start_A": 0.01, "largest_change_in_a_distance_under_3.5_A_from_the_start_A": 0.01, "guest's_Bader_charge_e": 1.6}, "notes_on_the_results": {"doubts": ["In r²SCAN and PBEsol and LAK this cell or the clean one lacks the second, refined self-consistent run, so their difference is less sure."]}}, {"guests_per_nm2": 3.59, "guests'_spacing_along_their_rows_and_between_those_A": [2.5, 11.0], "doubts": ["Some of these results are doubtful; see the notes after them."], "results": {"r²SCAN": {"specific_resistance_fOhm_m2": 0.336, "conductance_per_fOhm_m2": 0.8325, "perfect_crystal's_ballistic_conductance_per_fOhm_m2": 1.16, "percent_of_channels_reflected": 28.0, "program's_estimate_of_the_k_sum's_error_in_the_conductance_percent": 0.5}, "PBEsol": {"specific_resistance_fOhm_m2": 0.326, "conductance_per_fOhm_m2": 0.8396, "perfect_crystal's_ballistic_conductance_per_fOhm_m2": 1.16, "percent_of_channels_reflected": 27.4, "program's_estimate_of_the_k_sum's_error_in_the_conductance_percent": 0.5}, "LAK": {"specific_resistance_fOhm_m2": 0.355, "conductance_per_fOhm_m2": 0.8188, "perfect_crystal's_ballistic_conductance_per_fOhm_m2": 1.15, "percent_of_channels_reflected": 29.1, "program's_estimate_of_the_k_sum's_error_in_the_conductance_percent": 0.5}}, "clean_boundary's_specific_resistance_fOhm_m2": {"r²SCAN": 0.255, "PBEsol": 0.252, "LAK": 0.264}, "added_resistance_fOhm_m2": {"r²SCAN": 0.081, "PBEsol": 0.074, "LAK": 0.091}, "added_as_percent_of_the_clean": {"r²SCAN": 32, "PBEsol": 30, "LAK": 35}, "agreement": "All 3 methods with a value have it raise the resistance, by 30% to 35%.", "in_r²SCAN": {"guest's_neighbours_within_1.25_times_its_shortest_bonds_A": {"Al": [2.53, 2.53], "Cu": [2.58, 2.58, 2.59, 2.59, 2.64, 2.64, 2.64, 2.64, 2.72, 2.72, 2.79]}, "widening_over_the_clean_boundary_A": 0.05, "grains'_slide_from_the_start_A": 0.03, "largest_change_in_a_distance_under_3.5_A_from_the_start_A": 0.11, "guest's_Bader_charge_e": "left out, as the program doubted its basins"}, "notes_on_the_results": {"doubts": ["In r²SCAN and PBEsol and LAK this cell or the clean one lacks the second, refined self-consistent run, so their difference is less sure."]}}], "the_boundary": {"about": "In r²SCAN, for the clean boundary in the periodic bicrystal. A bond joins atoms within 3.05 Å. An atom is disturbed if its neighbours lie, as a root mean square, over a tenth of the shortest bond from their places in either grain.", "lattice_constants_A": [3.576, 3.576, 3.576], "energy_J_m2": 0.893, "excess_volume_A3_per_A2": 0.22, "repeat's_area_A2": 27.9, "the_boundary's_plane_is": "a glide plane", "disturbed_atoms_per_nm2": 43.1, "net_bonds_missing_per_nm2": 21.5, "shortest_distances_A": {"bicrystal": {"Cu–Cu": 2.39}, "bulk": {"Cu–Cu": 2.53}}}, "structure_at_3.59_guests_per_nm2": {"guest's_place_among_the_atoms_between_counted_from_0": 23, "repeat_in_the_plane_A": [[2.5284, 0.0, 0.0], [0.0, 11.0209, 0.0]], "lower_crystal": {"fills_the_heights_below_A": -0.308, "vectors_A": [[-2.5284, 0.0, 0.0], [-1.2642, -5.5105, 0.0], [1.2642, 2.0302, 0.8203]], "atoms_A": [["Cu", -0.001, 2.745, 5.844]]}, "atoms_between_A": [["Cu", 1.264, 10.579, 0.098], ["Cu", -0.001, 5.064, 0.099], ["Cu", -0.001, 1.582, 0.921], ["Cu", 1.264, 7.098, 0.918], ["Cu", 1.264, 3.607, 1.741], ["Cu", 0.0, 9.135, 1.732], ["Cu", -0.001, 5.646, 2.552], ["Cu", 1.264, 0.136, 2.567], ["Cu", 1.264, 7.697, 3.369], ["Cu", -0.001, 2.151, 3.393], ["Cu", 0.0, 9.722, 4.206], ["Cu", 1.264, 4.185, 4.192], ["Cu", 1.264, 0.701, 5.061], ["Cu", 0.0, 6.252, 4.985], ["Cu", 1.264, 8.294, 5.837], ["Cu", 0.0, 2.71, 5.852], ["Cu", 1.264, 4.787, 6.591], ["Cu", 0.0, 10.291, 6.718], ["Cu", 0.0, 6.846, 7.42], ["Cu", 1.264, 1.254, 7.584], ["Cu", 0.0, 3.333, 8.238], ["Cu", 1.264, 8.857, 8.357], ["Cu", 1.264, 5.363, 8.976], ["Al", 0.0, 10.897, 9.446], ["Cu", 0.0, 7.234, 9.908], ["Cu", 1.264, 2.049, 10.019], ["Cu", 0.0, 4.092, 10.62], ["Cu", 1.264, 9.099, 10.822], ["Cu", 1.264, 5.989, 11.671], ["Cu", 1.264, 0.415, 11.791], ["Cu", 1.264, 3.71, 12.654], ["Cu", 0.0, 9.552, 12.843], ["Cu", 1.264, 7.541, 13.476], ["Cu", 0.0, 1.8, 13.482], ["Cu", 0.0, 5.415, 14.061], ["Cu", 1.264, 10.923, 14.42], ["Cu", 1.264, 3.374, 15.078], ["Cu", 0.0, 8.876, 15.209], ["Cu", 1.264, 6.792, 15.862], ["Cu", 0.0, 1.371, 15.987], ["Cu", 0.0, 4.808, 16.692], ["Cu", 1.264, 10.338, 16.823], ["Cu", 1.264, 2.813, 17.584], ["Cu", 0.0, 8.257, 17.582], ["Cu", 1.265, 6.239, 18.359], ["Cu", 0.0, 0.776, 18.429], ["Cu", 0.0, 4.241, 19.21], ["Cu", 1.265, 9.734, 19.227], ["Cu", 1.265, 2.216, 20.049], ["Cu", 0.001, 7.692, 20.028], ["Cu", 0.001, 0.17, 20.865], ["Cu", 1.265, 5.678, 20.85], ["Cu", 1.265, 9.15, 21.676], ["Cu", 0.001, 3.654, 21.683], ["Cu", 0.001, 7.123, 22.498], ["Cu", 1.265, 1.618, 22.502], ["Cu", 1.265, 5.098, 23.319], ["Cu", 0.001, 10.604, 23.319]], "upper_crystal": {"fills_the_heights_above_A": 23.726, "vectors_A": [[2.5284, 0.0, 0.0], [1.2642, 5.5105, 0.0], [-1.2642, -2.0302, 0.8203]], "atoms_A": [["Cu", 0.001, 8.286, 17.574]]}}, "run_times": ["r²SCAN relaxation between two leads, in our DFT code (94 atoms): 16 s on one H200.", "r²SCAN relaxation of a bicrystal and its third vector, in our DFT code, 2 runs (224 atoms): 126 to 577 s each on 32 vCPUs (AMD EPYC 9755).", "r²SCAN relaxation between two leads, in our DFT code, in which at least one calculation stopped for want of memory: 1,109 s on 32 vCPUs (AMD EPYC 9755).", "r²SCAN relaxation between two leads, in our DFT code (376 atoms): 46 s on one H100.", "r²SCAN transmission in our DFT code (520 atoms): 739 s on one H100.", "PBEsol transmission in our DFT code (520 atoms): 663 s on one H100.", "LAK transmission in our DFT code (520 atoms): 2,567 s on one H100.", "r²SCAN transmission in our DFT code, 2 runs (130 atoms): 806 to 1,116 s each on 32 vCPUs (AMD EPYC, Intel Xeon).", "PBEsol transmission in our DFT code, 2 runs (130 atoms): 418 to 1,101 s each on 32 vCPUs (AMD EPYC).", "LAK transmission in our DFT code, 2 runs (130 atoms): 1,317 to 1,898 s each on 32 vCPUs (AMD EPYC, Intel Xeon).", "r²SCAN relaxation of a bicrystal and its third vector, in our DFT code, 2 runs (56 atoms): 52 to 67 s each on 16 vCPUs (AMD EPYC 9755, Intel Xeon 6975P-C).", "r²SCAN relaxation between two leads, in our DFT code (94 atoms): 177 s on 32 vCPUs (Intel Xeon)."]}